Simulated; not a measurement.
{"formula": "Y3Co2Ge7", "space_group": "Cmmm", "property": "plasma frequency and Fermi velocity", "method": {"name": "r²SCAN", "program": "The DFT code and BoltzTraP2 26.3.1", "known_error": "In our tests on 28 metals, its plasma frequencies missed the measured ones by 13% in the median and were mostly too high, most of all in the magnets Fe and FeSn, at 1.7 and 2.6 times the measured."}, "notes": ["BoltzTraP2 interpolated the bands from 3220 irreducible k-points. The sums over the Fermi surface are at 300 K, without spin–orbit coupling. The plasma frequency is Drude's, unscreened. All electrons are taken to have one mean free path λ, which isn't calculated. Correlations that make electrons heavier are left out.", "The remaining notes are on the crystal's structure and ground state.", "r²SCAN puts the magnetic metals Cr, Fe and Co too low in energy beside many of their compounds, so one that has been made can seem unstable, most of all where that element is among its competing phases."], "structure": {"cell": {"a": 4.164, "b": 25.034, "c": 4.173}, "sites": [["Y", "2a", 0, 0, 0], ["Y", "4j", 0, 0.3156, 0.5], ["Co", "4i", 0, 0.1287, 0], ["Ge", "2c", 0.5, 0, 0.5], ["Ge", "4i", 0, 0.22, 0], ["Ge", "4i", 0, 0.4103, 0], ["Ge", "4j", 0, 0.0894, 0.5]], "relaxed_in": "r²SCAN", "starting_structure": "a calculated one from the Alexandria database"}, "values": {"plasma_frequency_eV": 3.8, "rms_fermi_velocity_1e5_m_per_s": 4.5, "resistivity_times_mean_free_path_1e-16_ohm_m2": 16.3, "lowest_plasma_frequency_eV": 2.29, "highest_plasma_frequency_eV": 4.53, "resistivity_times_mean_free_path_along_best_axis_1e-16_ohm_m2": 11.8, "resistivity_times_mean_free_path_along_worst_axis_1e-16_ohm_m2": 39.0}, "ground_state": {"method": "r²SCAN", "program": "dft", "energy_above_hull_meV_per_atom": 22, "magnetic_order": "none"}, "notes_on_the_results": {"notes": ["The plasma frequency is 4.53 eV along a, 4.18 along c and 2.29 along b, with a root mean square of 3.80. On their own k-mesh, these sums have 0.49 states per eV and atom at the Fermi level.", "The resistivity times λ is 11.8 × 10⁻¹⁶ Ω m² along a, 13.5 along c and 39.0 along b, with a harmonic mean of 16.3."]}, "run_times": {"this_property": ["r²SCAN single point with band energies, 10 runs (12 atoms, 200 k-points): from 11 s (bands at 85 k-points) to 52 s (bands at 1,610 k-points) on 16 vCPUs (AMD EPYC), summing to 5.1 min.", "BoltzTraP2, band interpolation and Boltzmann transport, 4 runs (12 atoms, 6 bands): from 4 s (85 irreducible k-points) to 10 s (1,169 irreducible k-points) on 4 vCPUs (AMD EPYC), summing to 24 s.", "BoltzTraP2, band interpolation and Boltzmann transport (12 atoms, 6 bands, 3,220 irreducible k-points): 28 s on 32 vCPUs (AMD EPYC).", "Together these used 98 vCPU-minutes."]}}